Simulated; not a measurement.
{"formula": "RbHg2BSe4", "space_group": "I222", "property": "spin–orbit splittings at the band edges", "method": {"name": "r²SCAN with spin–orbit coupling", "program": "dft", "known_error": "In our tests on 11 semiconductors with no atom heavier than tellurium, r²SCAN's split-off energies were typically 5% under the measured ones (in Carrier and Wei, arXiv:cond-mat/0403409), while its gaps are usually too narrow, and its spin splittings have had only one test against measurement (Sakano et al., arXiv:1205.3005)."}, "notes": ["The bands, and so the gap, were made self-consistent with spin–orbit coupling, with no atom moved.", "Coordinates of k are in the reciprocal axes of the conventional cell.", "The remaining notes are on the crystal's structure and ground state.", "Without spin–orbit coupling, a narrow gap in r²SCAN+rVV10 of a compound of Sb, Te, Hg or Tl can be too wide as well as too narrow."], "values": {"r²SCAN_gap_without_the_coupling_eV": 0.87, "r²SCAN_gap_with_the_coupling_eV": 0.84, "valence_top_at": "near k = (0.06, 0, 1)", "conduction_bottom_at": "Γ", "valence_spin_splitting_meV": 32, "valence_spin_splitting_coefficient_α_eV_Å": 0.3, "conduction_spin_splitting_meV": 0, "conduction_spin_splitting_coefficient_α_eV_Å": 0.18}, "structure": {"cell": {"a": 6.485, "b": 7.658, "c": 8.555}, "sites": [["Rb", "2a", 0, 0, 0], ["Hg", "4j", 0, 0.5, 0.1825], ["B", "2c", 0, 0, 0.5], ["Se", "8k", 0.1753, 0.1707, 0.3664]], "relaxed_in": "r²SCAN+rVV10", "starting_structure": "a calculated one from the Alexandria database"}, "ground_state": {"method": "r²SCAN+rVV10", "program": "dft", "energy_above_hull_meV_per_atom": 26, "magnetic_order": "none"}, "notes_on_the_results": {"notes": ["Without the coupling, neither edge is a threefold level that lies clear of the other bands, so no split-off energy is given.", "Spins at the valence edge: the band's two branches lie 32 meV apart. The edge lies 0.054 Å⁻¹ from the zone-boundary point k = (0, 0, 1), where time reversal makes them meet, and 9.5 meV higher than the band there. Near that point they part by 2αk, with a linear coefficient α of 0.30 eV Å across [0 1 0] and next to nothing along it. The spins turn the opposite way to k as k goes round the point, in Dresselhaus's pattern. Their component along any one axis makes up at most 52% of their squared length, with each direction of k weighted by its splitting squared. Rashba's pattern makes up 0% of the spins' squared length, with the same weights.", "Spins at the conduction edge: the band's two branches lie within 1 meV of each other. Near Γ they part by 2αk, with a linear coefficient α of 0.18 eV Å across [0 0 1] and 0.10 along it. The spins point towards the point or away from it, in a radial pattern, one way where k lies along [0 1 0] and the other way where it lies across that. Their component along any one axis makes up at most 45% of their squared length, with each direction of k weighted by its splitting squared. Rashba's pattern makes up 0% of the spins' squared length, with the same weights."]}, "run_times": {"this_property": ["r²SCAN single point, 2 runs (8 atoms): 10 s (45 k-points) and 22 s (192 k-points) on 4 vCPUs (Intel Xeon).", "r²SCAN single point with band energies (8 atoms, 96 k-points, bands at 131 k-points): 11 s on 16 vCPUs (Intel Xeon).", "r²SCAN single point with band energies (8 atoms, 96 k-points, bands at 8 k-points): 17 s on 4 vCPUs (Intel Xeon).", "r²SCAN+SOC single point with band energies (8 atoms, 96 k-points, with a search for the band edges over many further k-points): 63 s on 16 vCPUs (Intel Xeon).", "Together these used 23 vCPU-minutes."]}}